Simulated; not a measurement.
{"formula": "V5O12", "space_group": "C2", "property": "electric field gradients and quadrupole couplings", "method": {"name": "r²SCAN+U (U = 1 eV on V)", "program": "dft", "known_error": "In our tests on 74 crystals, none a known magnet or with a U, 83 quadrupole couplings lay typically 10% from the measured ones, but small ones can be far off, and in four salts with nearly degenerate d orbitals Fe's Mössbauer splittings were mostly 1.6 to 3 times too large."}, "notes": ["The gradients are for atoms at rest. Vzz is the tensor's principal value of largest size. A coupling is the size of eQVzz/h, for the isotope's tabulated quadrupole moment Q (Stone, IAEA, INDC(NDS)-0833, 2021). A site's number counts its element's sites in the structure's order.", "The gradients are those of the magnetic state, whose order, uneven filling of the orbitals or slight distortion can give a site a gradient or an asymmetry that the structure's symmetry forbids. Where it makes a site's atoms differ, the largest is given. An NQR line leaves out the hyperfine field of that order, which would split it.", "The remaining notes are on the crystal's structure and ground state.", "r²SCAN+U can choose the wrong magnetic order, or give one to a crystal that really has none.", "A U can give moments to a compound with one d electron that really has none, as it does the metal SrVO₃, and VO₂, whose ions really pair."], "caution": "Some of these results are doubtful; see the notes after them.", "structure": {"cell": {"a": 5.37, "b": 8.171, "c": 8.945, "beta": 95.15}, "sites": [["V", "2a", 0, 0, 0], ["V", "2a", 0, 0.3849, 0], ["V", "2b", 0, 0.8193, 0.5], ["V", "4c", 0.2083, 0.1686, 0.2809], ["O", "4c", 0.048, 0.1911, 0.8678], ["O", "4c", 0.0487, 0.6859, 0.3569], ["O", "4c", 0.1141, 0.0131, 0.3745], ["O", "4c", 0.166, 0.5182, 0.888], ["O", "4c", 0.1779, 0.331, 0.4018], ["O", "4c", 0.1841, 0.862, 0.8965]], "relaxed_in": "r²SCAN+U (U = 1 eV on V)", "starting_structure": "a calculated one from the Alexandria database"}, "values": {"sites": {"V1": {"Vzz_1e21_V_per_m2": -7.69, "asymmetry": 0.61, "Vzz_axis": "at 48° to its shortest bond (to O)", "isotope": "51V", "quadrupole_coupling_size_MHz": 9.67, "highest_NQR_line_MHz": 1.99}, "V2": {"Vzz_1e21_V_per_m2": -3.25, "asymmetry": 0.33, "Vzz_axis": "at 52° to its shortest bond (to O)", "isotope": "51V", "quadrupole_coupling_size_MHz": 4.09, "highest_NQR_line_MHz": 0.866}, "V3": {"Vzz_1e21_V_per_m2": -3.69, "asymmetry": 0.04, "Vzz_axis": "at 49° to its shortest bond (to O)", "isotope": "51V", "quadrupole_coupling_size_MHz": 4.64, "highest_NQR_line_MHz": 0.994}, "V4": {"Vzz_1e21_V_per_m2": 4.31, "asymmetry": 0.95, "Vzz_axis": "at 64° to its shortest bond (to O)", "isotope": "51V", "quadrupole_coupling_size_MHz": 5.43, "highest_NQR_line_MHz": 1.05}, "O1": {"Vzz_1e21_V_per_m2": -2.66, "asymmetry": 0.59, "isotope": "17O", "quadrupole_coupling_size_MHz": 1.65, "highest_NQR_line_MHz": 0.466}, "O2": {"Vzz_1e21_V_per_m2": -3.59, "asymmetry": 0.49, "isotope": "17O", "quadrupole_coupling_size_MHz": 2.22, "highest_NQR_line_MHz": 0.64}, "O3": {"Vzz_1e21_V_per_m2": 2.27, "asymmetry": 0.86, "isotope": "17O", "quadrupole_coupling_size_MHz": 1.4, "highest_NQR_line_MHz": 0.38}, "O4": {"Vzz_1e21_V_per_m2": -3.03, "asymmetry": 0.8, "isotope": "17O", "quadrupole_coupling_size_MHz": 1.88, "highest_NQR_line_MHz": 0.513}, "O5": {"Vzz_1e21_V_per_m2": -3.11, "asymmetry": 0.38, "isotope": "17O", "quadrupole_coupling_size_MHz": 1.92, "highest_NQR_line_MHz": 0.562}, "O6": {"Vzz_1e21_V_per_m2": -1.49, "asymmetry": 0.49, "isotope": "17O", "quadrupole_coupling_size_MHz": 0.921, "highest_NQR_line_MHz": 0.265}}}, "ground_state": {"method": "r²SCAN+U", "program": "dft", "energy_above_hull_meV_per_atom": 109, "magnetic_order": "ferromagnetic", "kind_of_order_is_decided_in_this_method": false}, "notes_on_the_results": {"notes": ["By Löwdin's projections, V1's d orbitals hold 3.17 electrons, and dxy + dx²−y² − (dxz + dyz)/2 − dz² is −0.45, with z along the axis of Vzz; V3's d orbitals hold 3.15 electrons, and dxy + dx²−y² − (dxz + dyz)/2 − dz² is −0.11, with z along the axis of Vzz; V4's d orbitals hold 3.18 electrons, and dxy + dx²−y² − (dxz + dyz)/2 − dz² is +0.09, with z along the axis of Vzz. These counts move charge from anions to cations, so they compare only between sites with like neighbours, and to about 0.03 electron. A positive imbalance makes Vzz more positive, but uneven p orbitals, which aren't counted, often outweigh it.", "Where the asymmetry is near 1, Vzz's sign and axis say little.", "The remaining notes are on the crystal's structure and ground state.", "Another structure of this formula, one from the Materials Project in space group P2_1/c, lies 81 meV per atom below the crystal.", "The magnetic order is undecided, since the lowest states are too close to rank with confidence.", "The electrons with a U may settle in several states, and this is the lowest that a search found in this cell."]}, "run_times": {"this_property": ["r²SCAN+U single point with electric field gradients (17 atoms, 240 k-points, spin-polarised): 42 s on 16 vCPUs (AMD EPYC).", "r²SCAN+U single point (17 atoms, 240 k-points, spin-polarised): 48 s on 16 vCPUs (AMD EPYC).", "Together these used 24 vCPU-minutes."]}}